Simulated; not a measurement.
{"material": "amorphous SiO₂/largely crystalline HfO₂ with an oxide layer of 75% Sc and 25% Mg", "family": "dipole layers between amorphous silica and largely crystalline hafnia", "design": {"dopant": "Mg", "codopant": "Sc", "share": 75}, "added_cations_1e14_per_cm2": {"Mg": 1.81, "Sc": 5.44}, "method": "Learned potentials made this structure. NEP89 quenched the two films, and PET-MAD relaxed them, and then, with every mass set to 25 u, melted the middle of the stack at 5000 K, held it at 3200 K for 4.5 ps, cooled it to 1400 K in 9 ps and then to 100 K, and relaxed it. r²SCAN at 500 eV (PAW, Γ point, dipole correction) then relaxed it for up to 12 steps, towards 0.12 eV/Å. Atoms tagged 0 stayed where the potentials put them, and those tagged 2 moved as one body. The undoped stacks' and crystalline oxides' values were calculated beforehand in the DFT code, with the same PAW files. A threshold shift is the vacuum step of a blank, which is the same stack with a layer of HfO₂, less this stack's.", "check_against_measurements": "This method missed its check: for six elements, differences between mean shifts were 0.32 V off, where 0.25 was allowed and predicting no change gives 0.44. That supports a large change's direction, and not its size. The other quantities are unchecked. Measured with Sc alone, in other stacks: −0.05 V for a whole film of its oxide, with fixed charge taken out (Adachi et al., ECS Transactions 11(4), 157, 2007).", "limits": "There is no silicon channel, gate metal or fixed charge, and the layer was put at the interface by hand. The potentials have no explicit long-range electrostatics. PET-MAD's energies favour large dipoles more than r²SCAN's do, so it probably exaggerates differences between layers. The slab's free faces can set its gap. The melt's height is fixed by an assumed volume for each oxide, which the added thickness mostly repeats.", "note": "This is one small glass. Its step scatters from glass to glass by 0.6 to 1.2 V, depending on the layer, so only the mean of many is a prediction. A state's shares are as the DFT code divides it among the atoms, and another division would give other shares.", "zero_of_the_shifts": "The blank only adds HfO₂ to HfO₂, which should shift nothing, yet its vacuum step lies 0.26 ± 0.05 V from that of the stack with no layer, for an unknown cause. So the zero of these shifts is unsure by about that much, and those from the blank were mostly more negative than the measured ones. This layer's mean shift is negative from the blank and positive from the stack with no layer, so the calculation doesn't show which way it moves a threshold.", "threshold_shift_of_all_cells_V": {"mean": -0.183, "standard_error": 0.07, "cells": 128, "mean_from_the_stack_with_no_layer": 0.082}, "r2SCAN": {"vacuum_step_hafnia_less_silica_eV": -1.518, "slab_gap_eV": 3.355, "highest_filled_state_shares": {"O": 0.93, "Si": 0.03, "Hf": 0.0, "Sc": 0.0, "Mg": 0.03}, "lowest_empty_state_shares": {"O": 0.23, "Si": 0.01, "Hf": 0.05, "Sc": 0.71, "Mg": 0.0}, "threshold_shift_V": 0.427, "largest_force_left_eV_per_angstrom": 0.102, "dopants": {"Mg": {"effective_coordination_number": 4.2, "oxygen_bond_angstrom": 2.058, "share_of_its_oxygens_on_Si": 0.78, "share_of_its_oxygens_on_Hf": 0.44}, "Sc": {"effective_coordination_number": 5.07, "oxygen_bond_angstrom": 2.092, "share_of_its_oxygens_on_Si": 0.4, "share_of_its_oxygens_on_Hf": 0.64}}, "Si_O_Si_bridges": 41, "oxygens_on_one_Si": 14, "O_O_bonds": 0}, "structure_from_the_learned_potentials": {"cell_angstrom": [10.5, 10.5, 29.0], "elements": "O O O Si O O Si Si O O O O O O Si O O Si Si O O O Si O O Si Si Si Si O O O Si Si O O O O O O O O O Si O Si O O O O O O Si Si Si O Si O Si O Si O O Si O Si Si O O O O O O O Hf Hf O O O Hf O O O Hf O Hf Hf O O O O Hf O Hf O O Hf O Hf O Hf O O Hf O Hf O O O O O O Hf O O O O Hf Hf Hf O O O O O Hf O Hf O O O Hf Hf Hf O O Hf O Hf O O O O O O O O Sc Sc Sc O O Mg O Sc Sc O Sc O O Mg O O", "tags": "0101010001001100011110011111000000101000011100110011001110000000111100112121111221111222211111112111122221221222211122112221111212112112212211211111111111111111111", "positions_angstrom": [[1.491, 1.993, 9.094], [1.96, 4.276, 10.46], [9.067, 2.102, 5.589], [0.258, 7.971, 15.747], [9.126, 8.83, 7.746], [0.881, 6.159, 11.883], [10.117, 4.784, 8.47], [3.852, 3.66, 6.758], [1.049, 8.034, 7.813], [5.084, 8.635, 10.409], [8.272, 7.332, 5.746], [5.706, 0.946, 8.316], [7.344, 2.206, 9.97], [0.404, 10.159, 9.173], [5.2, 6.271, 7.372], [8.322, 10.027, 5.551], [3.523, 3.583, 8.318], [1.273, 0.675, 10.017], [0.6, 4.718, 11.208], [0.014, 3.583, 12.238], [8.079, 5.255, 14.05], [2.605, 4.09, 5.845], [10.39, 8.672, 8.749], [3.65, 2.523, 10.746], [6.345, 3.56, 12.238], [6.836, 2.229, 11.492], [6.631, 8.816, 11.029], [10.021, 2.04, 12.386], [1.323, 4.971, 6.22], [8.034, 4.657, 5.942], [4.728, 7.453, 6.366], [4.507, 6.543, 8.82], [7.152, 0.854, 9.067], [3.943, 8.838, 6.662], [2.619, 7.571, 10.39], [4.949, 4.838, 6.668], [9.972, 4.776, 10.053], [9.481, 3.463, 7.766], [6.614, 1.457, 5.87], [8.233, 0.871, 7.848], [0.058, 4.29, 5.48], [7.263, 10.057, 10.042], [3.555, 0.595, 12.933], [3.945, 7.923, 9.513], [1.112, 4.947, 7.848], [1.286, 8.006, 6.2], [0.376, 1.088, 11.36], [6.504, 9.217, 12.604], [4.82, 10.1, 6.235], [6.773, 6.34, 7.633], [8.333, 1.987, 12.378], [10.449, 7.824, 10.122], [9.26, 3.594, 6.149], [5.319, 1.043, 6.725], [2.648, 3.109, 9.576], [2.262, 0.891, 15.204], [3.915, 1.066, 11.418], [9.29, 6.03, 7.831], [9.034, 8.709, 6.122], [0.013, 8.662, 5.472], [8.076, 6.075, 6.749], [2.578, 8.879, 5.812], [1.52, 6.485, 5.723], [8.101, 0.973, 6.225], [7.505, 7.485, 11.047], [4.955, 7.25, 14.507], [1.194, 7.642, 11.188], [2.764, 0.2, 10.552], [3.565, 8.89, 8.241], [4.25, 2.17, 6.329], [5.588, 1.13, 11.593], [1.216, 8.818, 12.276], [6.724, 5.461, 22.821], [5.101, 2.44, 17.232], [4.012, 5.698, 22.921], [3.954, 9.699, 19.107], [9.526, 7.169, 15.132], [7.468, 4.202, 19.724], [5.785, 3.45, 14.836], [4.128, 1.796, 22.961], [8.036, 0.347, 22.963], [7.783, 5.24, 17.184], [4.871, 3.506, 19.44], [9.305, 8.884, 19.149], [5.424, 6.529, 13.119], [6.793, 7.389, 22.135], [1.23, 3.654, 21.352], [5.09, 7.411, 23.354], [10.31, 3.579, 22.94], [0.049, 1.839, 17.409], [2.69, 8.564, 17.898], [0.661, 2.33, 15.663], [0.983, 9.242, 15.054], [3.41, 2.287, 18.497], [8.11, 1.406, 20.601], [5.335, 5.799, 18.177], [9.386, 9.169, 22.756], [3.04, 9.301, 20.86], [3.736, 5.245, 19.33], [7.962, 7.39, 18.601], [9.255, 1.384, 18.859], [7.852, 8.147, 23.528], [8.139, 6.272, 20.99], [9.002, 5.198, 22.515], [5.519, 2.045, 21.528], [2.493, 4.97, 15.74], [2.542, 2.205, 21.879], [4.722, 5.486, 21.106], [10.488, 10.373, 19.594], [2.158, 5.111, 22.358], [2.807, 0.088, 23.12], [8.311, 9.102, 21.046], [6.214, 3.967, 21.373], [7.58, 2.12, 17.824], [2.668, 0.835, 19.607], [2.376, 6.612, 19.96], [10.085, 6.858, 23.001], [4.001, 9.025, 22.59], [9.286, 5.188, 15.746], [6.227, 0.579, 17.432], [4.459, 3.746, 23.436], [5.32, 0.106, 23.081], [7.847, 3.386, 22.419], [6.315, 7.407, 15.394], [10.443, 8.385, 17.324], [8.894, 5.664, 19.166], [2.317, 3.741, 19.571], [9.213, 1.89, 22.298], [10.432, 7.263, 19.702], [0.034, 0.441, 22.908], [10.32, 5.534, 17.695], [6.417, 7.198, 17.361], [6.656, 0.206, 21.455], [1.345, 6.979, 18.157], [2.55, 3.032, 16.715], [2.705, 7.439, 22.816], [1.515, 0.309, 21.387], [3.794, 0.394, 17.37], [1.122, 6.916, 21.609], [5.626, 8.86, 21.188], [0.082, 2.066, 20.714], [10.272, 5.041, 20.82], [0.664, 8.885, 21.724], [5.555, 8.923, 17.796], [3.234, 3.653, 14.259], [5.67, 0.595, 15.408], [8.177, 10.243, 18.136], [2.875, 9.56, 16.11], [4.846, 4.537, 13.509], [4.172, 2.099, 15.419], [0.07, 1.422, 13.791], [4.085, 5.991, 15.074], [5.283, 10.11, 13.731], [1.509, 6.911, 15.957], [6.46, 3.798, 17.988], [1.529, 10.389, 13.418], [5.555, 0.473, 19.403], [7.599, 3.358, 14.073], [0.665, 4.362, 15.257], [2.749, 5.56, 17.623], [7.4, 6.856, 12.875], [4.116, 8.657, 14.618], [9.063, 3.127, 15.384]]}, "structure_after_r2SCAN": {"cell_angstrom": [10.5, 10.5, 29.0], "elements": "O O O Si O O Si Si O O O O O O Si O O Si Si O O O Si O O Si Si Si Si O O O Si Si O O O O O O O O O Si O Si O O O O O O Si Si Si O Si O Si O Si O O Si O Si Si O O O O O O O Hf Hf O O O Hf O O O Hf O Hf Hf O O O O Hf O Hf O O Hf O Hf O Hf O O Hf O Hf O O O O O O Hf O O O O Hf Hf Hf O O O O O Hf O Hf O O O Hf Hf Hf O O Hf O Hf O O O O O O O O Sc Sc Sc O O Mg O Sc Sc O Sc O O Mg O O", "tags": "0101010001001100011110011111000000101000011100110011001110000000111100112121111221111222211111112111122221221222211122112221111212112112212211211111111111111111111", "positions_angstrom": [[1.491, 1.993, 9.094], [1.912, 4.292, 10.439], [9.067, 2.102, 5.589], [-0.069, 8.092, 15.426], [9.126, 8.83, 7.746], [0.893, 6.174, 11.885], [10.117, 4.784, 8.47], [3.852, 3.66, 6.758], [1.049, 8.034, 7.813], [5.109, 8.647, 10.375], [8.272, 7.332, 5.746], [5.706, 0.946, 8.316], [7.287, 2.251, 9.908], [0.388, 10.161, 9.174], [5.2, 6.271, 7.372], [8.322, 10.027, 5.551], [3.523, 3.583, 8.318], [1.234, 0.691, 10.014], [0.565, 4.748, 11.202], [-0.065, 3.606, 12.191], [7.78, 5.262, 13.908], [2.605, 4.09, 5.845], [10.39, 8.672, 8.749], [3.64, 2.578, 10.695], [6.156, 3.533, 12.168], [6.731, 2.253, 11.409], [6.64, 8.834, 11.028], [9.876, 2.091, 12.307], [1.323, 4.971, 6.22], [8.034, 4.657, 5.942], [4.728, 7.453, 6.366], [4.507, 6.543, 8.82], [7.152, 0.854, 9.067], [3.943, 8.838, 6.662], [2.634, 7.576, 10.392], [4.949, 4.838, 6.668], [9.947, 4.815, 10.044], [9.481, 3.463, 7.766], [6.614, 1.457, 5.87], [8.233, 0.871, 7.848], [0.058, 4.29, 5.48], [7.287, 10.081, 10.056], [3.489, 0.812, 12.922], [3.956, 7.925, 9.51], [1.112, 4.947, 7.848], [1.286, 8.006, 6.2], [0.298, 1.122, 11.33], [6.45, 9.255, 12.598], [4.82, 10.1, 6.235], [6.773, 6.34, 7.633], [8.204, 2.034, 12.291], [10.45, 7.796, 10.096], [9.26, 3.594, 6.149], [5.319, 1.043, 6.725], [2.614, 3.139, 9.554], [2.033, 0.996, 15.015], [3.864, 1.144, 11.387], [9.29, 6.03, 7.831], [9.034, 8.709, 6.122], [0.013, 8.662, 5.472], [8.076, 6.075, 6.749], [2.578, 8.879, 5.812], [1.52, 6.485, 5.723], [8.101, 0.973, 6.225], [7.545, 7.541, 11.131], [4.715, 7.401, 14.22], [1.193, 7.65, 11.163], [2.712, 0.234, 10.586], [3.565, 8.89, 8.241], [4.25, 2.17, 6.329], [5.53, 1.1, 11.491], [1.193, 8.866, 12.193], [6.359, 5.549, 22.507], [4.787, 2.493, 16.984], [3.647, 5.786, 22.607], [3.655, 9.761, 18.842], [9.214, 7.299, 14.733], [7.113, 4.295, 19.411], [5.538, 3.646, 14.765], [3.764, 1.883, 22.646], [7.671, 0.434, 22.649], [7.474, 5.354, 16.888], [4.531, 3.606, 19.141], [8.954, 8.98, 18.838], [5.199, 6.664, 12.858], [6.428, 7.476, 21.82], [0.865, 3.742, 21.038], [4.725, 7.499, 23.04], [9.945, 3.666, 22.626], [-0.15, 1.987, 17.26], [2.348, 8.662, 17.629], [0.424, 2.452, 15.499], [0.703, 9.382, 14.835], [3.089, 2.368, 18.21], [7.756, 1.493, 20.296], [4.998, 5.882, 17.864], [9.021, 9.257, 22.442], [2.67, 9.37, 20.556], [3.384, 5.332, 19.012], [7.605, 7.49, 18.305], [8.941, 1.503, 18.592], [7.487, 8.234, 23.213], [7.774, 6.359, 20.676], [8.637, 5.286, 22.2], [5.154, 2.133, 21.213], [2.24, 5.108, 15.418], [2.178, 2.293, 21.564], [4.357, 5.573, 20.792], [10.149, 10.456, 19.308], [1.793, 5.199, 22.044], [2.442, 0.175, 22.806], [7.946, 9.19, 20.731], [5.849, 4.055, 21.058], [7.282, 2.238, 17.547], [2.373, 0.91, 19.324], [2.026, 6.694, 19.651], [9.72, 6.946, 22.686], [3.636, 9.113, 22.276], [9.062, 5.288, 15.496], [5.956, 0.675, 17.182], [4.094, 3.834, 23.121], [4.955, 0.194, 22.766], [7.482, 3.473, 22.105], [6.126, 7.565, 15.056], [10.067, 8.449, 17.007], [8.534, 5.747, 18.864], [1.979, 3.823, 19.26], [8.848, 1.978, 21.983], [10.081, 7.361, 19.395], [-0.331, 0.528, 22.594], [10.002, 5.6, 17.428], [6.104, 7.256, 17.04], [6.291, 0.293, 21.14], [1.002, 7.076, 17.856], [2.307, 3.168, 16.396], [2.34, 7.526, 22.502], [1.15, 0.397, 21.073], [3.531, 0.461, 17.123], [0.757, 7.004, 21.295], [5.262, 8.947, 20.873], [-0.285, 2.166, 20.394], [9.912, 5.132, 20.506], [0.299, 8.973, 21.409], [5.219, 8.962, 17.493], [3.055, 3.82, 13.953], [5.509, 0.761, 15.176], [7.878, 10.355, 17.806], [2.618, 9.651, 15.881], [4.711, 4.696, 13.306], [3.919, 2.217, 15.114], [-0.164, 1.453, 13.713], [3.868, 6.172, 14.87], [5.164, 10.213, 13.596], [1.154, 7.0, 15.642], [6.117, 3.901, 17.649], [1.364, 10.516, 13.256], [5.27, 0.522, 19.14], [7.335, 3.369, 14.008], [0.427, 4.462, 14.96], [2.404, 5.671, 17.312], [7.301, 7.127, 13.049], [3.882, 8.803, 14.364], [8.858, 3.225, 15.266]]}, "run_times": ["melt and quench of 2 cells with the learned potential PET-MAD, 64 runs (163 atoms): 2,967 to 6,470 s each on 4 vCPUs (AMD EPYC, Intel Xeon).", "r²SCAN relaxation, 128 runs (163 atoms): 99 to 826 s each on 16 vCPUs (AMD EPYC, Intel Xeon).", "HSE06 single point, 4 runs (163 atoms): 669 to 952 s each on 16 vCPUs (Intel Xeon)."]}